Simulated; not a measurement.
{"formula": "C6H6N9Na3O3", "space_group": "P-62c", "property": "band gap", "method": {"name": "HSE06, without phonons or spin–orbit coupling, but for the values that name the coupling", "program": "dft", "known_error": "In our tests on crystals other than halides to which it gave 4 to 6 eV, HSE06 missed 14 measured band gaps by 0.4 eV on average, nearly always too narrow, and 28 edges of absorption by as much, either way."}, "structure": {"cell": {"a": 10.169, "c": 6.396}, "sites": [["Na", "6g", 0.4052, 0, 0], ["C", "6h", 0.0615, 0.1485, 0.25], ["C", "6h", 0.1247, 0.7359, 0.25], ["O", "6h", 0.464, 0.2016, 0.25], ["N", "6h", 0.0838, 0.6059, 0.25], ["N", "6h", 0.118, 0.301, 0.25], ["N", "6h", 0.155, 0.0909, 0.25], ["H", "6h", 0.3564, 0.1785, 0.25], ["H", "6h", 0.5228, 0.3112, 0.25]], "relaxed_in": "r²SCAN+rVV10", "starting_structure": "a calculated one from the Materials Project"}, "values": {"band_gap_eV": 5.09, "gap_type": "direct", "valence_top_at": "Γ", "conduction_bottom_at": "Γ", "least_direct_gap_eV": 5.09, "band_gap_with_spin_orbit_eV": 5.09}, "ground_state": {"method": "r²SCAN+rVV10", "program": "dft", "energy_above_hull_meV_per_atom": 117, "band_gap_eV": 4.21, "magnetic_order": "none"}, "notes_on_the_results": {"notes": ["The valence bands are as high at M, to within 0.01 eV.", "Spin–orbit coupling doesn't change the gap in r²SCAN on this structure, and so is taken not to change HSE06's."]}, "run_times": {"this_property": ["HSE06 single point with band energies (54 atoms, 12 k-points, bands at 4 k-points): 57 s on 16 vCPUs (AMD EPYC).", "r²SCAN single point (54 atoms, 36 k-points): 29 s on 4 vCPUs (AMD EPYC).", "r²SCAN single point (54 atoms, 96 k-points): 16 s on 16 vCPUs (AMD EPYC).", "r²SCAN single point with band energies, 2 runs (54 atoms, 36 k-points): 17 s (bands at 12 k-points) and 27 s (bands at 32 k-points) on 16 vCPUs (AMD EPYC).", "r²SCAN+SOC single point with band energies (54 atoms, 36 k-points, with a search for the band edges over many further k-points): 93 s on 16 vCPUs (AMD EPYC).", "Together these used 58 vCPU-minutes.", "Of these, the runs added for a study of the band edges with spin–orbit coupling (methods run: r²SCAN, r²SCAN+SOC) used 43 vCPU-minutes.", "A calculation may also rest on runs that weren't added for it."]}}